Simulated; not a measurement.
{"series": "A free film of monoclinic (P2₁/c) HfO2 with (110) faces, 8 layers of cations thick, at its crystal's own lattice, with n × (H2O taken up) on each face of the cell", "what_changes": "the number n", "about": "These values are gathered from the members' own records, and the series may have further members that aren't given here. A pair of members is compared in the methods that have both. The methods disagree on it if two put it in opposite orders, each by more than any stated margin, and it's otherwise too close to tell if one is within that margin. Signs are counted likewise. A percentage is null where the mean size is within the margin. Agreement between methods doesn't show that they're right.", "quantities": [{"quantity": "the mean surface energy of its two faces, against free H2O at 0 K, in J/m²", "methods_and_checks": ["Single points, in VASP unless another code is named, on r²SCAN+rVV10 structures that the learned potential PET-MAD searched, at 0 K with static nuclei. One-shot HSE06 is HSE06's energy and levels on r²SCAN+rVV10's orbitals, without self-consistency. r²SCAN+rVV10's adsorption energies of water, with no vibrations, against 10 heats measured on oxides' powders: 39% off on average (our mark is 25%), and 10 are too large in size; the changes between them are 59% off (mark 50%), and 26 of 33 go the right way. This missed our marks. r²SCAN+rVV10's adsorption energies of water and ammonia, with no vibrations, against 6 from thermal desorption off single faces of TiO2 and MgO: 24% off on average (our mark is 25%), and 5 are too large in size; the changes between them are 40% off (mark 50%), and 6 of 6 go the right way. This met our marks. r²SCAN+rVV10's surface energies with water, against 7 measured on powders: 62% off on average (our mark is 25%), and 0 are too large in size; the changes between them are 92% off (mark 50%), and 13 of 17 go the right way. This missed our marks. A search with twice the effort, from another seed, found a lower form, by over 0.02 J/m², in 3 of 34 films with an ending or moved ions that keep their phase. The largest gain was 0.09 J/m², or 8% of their mean surface energy. The records give the forms so found, but a film with no such start may have missed as much."], "members": [{"member": "n = 1", "r²SCAN+rVV10": 0.999, "r²SCAN": 0.819, "PBEsol": 0.724, "LDA": 0.759, "one-shot HSE06": 0.741}, {"member": "n = 2", "r²SCAN+rVV10": 0.31, "r²SCAN": 0.185, "PBEsol": 0.124, "LDA": 0.039, "one-shot HSE06": 0.182}, {"member": "n = 3", "r²SCAN+rVV10": -0.279, "r²SCAN": -0.325, "PBEsol": -0.374, "LDA": -0.666, "one-shot HSE06": -0.216}, {"member": "n = 4", "note": "Some of its molecules are on no cation, and its levels depend on how those are turned, so they aren't compared.", "r²SCAN+rVV10": -0.656, "r²SCAN": -0.645, "PBEsol": -0.719, "LDA": -1.155, "one-shot HSE06": -0.469}, {"member": "n = 5", "note": "Some of its molecules are on no cation, and its levels depend on how those are turned, so they aren't compared.", "r²SCAN+rVV10": -0.911, "r²SCAN": -0.859, "PBEsol": -0.943, "LDA": -1.5, "one-shot HSE06": -0.635}], "agreement": {"margin": 0.02, "all methods": {"on_each_member's_sign": {"agree": 5, "disagree": 0}, "on_each_pair's_order": {"agree": 10, "disagree": 0}}, "r²SCAN against r²SCAN+rVV10": {"on_each_member's_sign": {"agree": 5, "disagree": 0}, "on_each_pair's_order": {"agree": 10, "disagree": 0}, "mean_difference": -0.0576, "mean_absolute_difference_as_percent_of_the_mean_size": 13.1, "mean_absolute_difference_in_changes_between_members_as_percent_of_their_mean_size": 12.5}, "PBEsol against r²SCAN+rVV10": {"on_each_member's_sign": {"agree": 5, "disagree": 0}, "on_each_pair's_order": {"agree": 10, "disagree": 0}, "mean_difference": -0.13, "mean_absolute_difference_as_percent_of_the_mean_size": 20.6, "mean_absolute_difference_in_changes_between_members_as_percent_of_their_mean_size": 12.7}, "LDA against r²SCAN+rVV10": {"on_each_member's_sign": {"agree": 5, "disagree": 0}, "on_each_pair's_order": {"agree": 10, "disagree": 0}, "mean_difference": -0.397, "mean_absolute_difference_as_percent_of_the_mean_size": 62.9, "mean_absolute_difference_in_changes_between_members_as_percent_of_their_mean_size": 19.3}, "one-shot HSE06 against r²SCAN+rVV10": {"on_each_member's_sign": {"agree": 5, "disagree": 0}, "on_each_pair's_order": {"agree": 10, "disagree": 0}, "mean_difference": 0.028, "mean_absolute_difference_as_percent_of_the_mean_size": 28.9, "mean_absolute_difference_in_changes_between_members_as_percent_of_their_mean_size": 28.9}}}, {"quantity": "the film's energy over the compound's usual crystal, against free H2O at 0 K, in meV per cation", "methods_and_checks": ["Single points, in VASP unless another code is named, on r²SCAN+rVV10 structures that the learned potential PET-MAD searched, at 0 K with static nuclei. One-shot HSE06 is HSE06's energy and levels on r²SCAN+rVV10's orbitals, without self-consistency. r²SCAN+rVV10's adsorption energies of water, with no vibrations, against 10 heats measured on oxides' powders: 39% off on average (our mark is 25%), and 10 are too large in size; the changes between them are 59% off (mark 50%), and 26 of 33 go the right way. This missed our marks. r²SCAN+rVV10's adsorption energies of water and ammonia, with no vibrations, against 6 from thermal desorption off single faces of TiO2 and MgO: 24% off on average (our mark is 25%), and 5 are too large in size; the changes between them are 40% off (mark 50%), and 6 of 6 go the right way. This met our marks. r²SCAN+rVV10's surface energies with water, against 7 measured on powders: 62% off on average (our mark is 25%), and 0 are too large in size; the changes between them are 92% off (mark 50%), and 13 of 17 go the right way. This missed our marks. A search with twice the effort, from another seed, found a lower form, by over 0.02 J/m², in 3 of 34 films with an ending or moved ions that keep their phase. The largest gain was 0.09 J/m², or 8% of their mean surface energy. The records give the forms so found, but a film with no such start may have missed as much."], "members": [{"member": "n = 1", "r²SCAN+rVV10": 295.3, "r²SCAN": 242.1, "PBEsol": 214.0, "LDA": 224.2, "one-shot HSE06": 219.0}, {"member": "n = 2", "r²SCAN+rVV10": 91.6, "r²SCAN": 54.8, "PBEsol": 36.7, "LDA": 11.5, "one-shot HSE06": 53.9}, {"member": "n = 3", "r²SCAN+rVV10": -82.4, "r²SCAN": -96.1, "PBEsol": -110.5, "LDA": -196.9, "one-shot HSE06": -63.8}, {"member": "n = 4", "note": "Some of its molecules are on no cation, and its levels depend on how those are turned, so they aren't compared.", "r²SCAN+rVV10": -193.7, "r²SCAN": -190.5, "PBEsol": -212.4, "LDA": -341.1, "one-shot HSE06": -138.5}, {"member": "n = 5", "note": "Some of its molecules are on no cation, and its levels depend on how those are turned, so they aren't compared.", "r²SCAN+rVV10": -269.3, "r²SCAN": -253.9, "PBEsol": -278.5, "LDA": -443.2, "one-shot HSE06": -187.6}], "agreement": {"margin": 3.0, "all methods": {"on_each_member's_sign": {"agree": 5, "disagree": 0}, "on_each_pair's_order": {"agree": 10, "disagree": 0}}, "r²SCAN against r²SCAN+rVV10": {"on_each_member's_sign": {"agree": 5, "disagree": 0}, "on_each_pair's_order": {"agree": 10, "disagree": 0}, "mean_difference": -17.0, "mean_absolute_difference_as_percent_of_the_mean_size": 13.1, "mean_absolute_difference_in_changes_between_members_as_percent_of_their_mean_size": 12.5}, "PBEsol against r²SCAN+rVV10": {"on_each_member's_sign": {"agree": 5, "disagree": 0}, "on_each_pair's_order": {"agree": 10, "disagree": 0}, "mean_difference": -38.4, "mean_absolute_difference_as_percent_of_the_mean_size": 20.6, "mean_absolute_difference_in_changes_between_members_as_percent_of_their_mean_size": 12.8}, "LDA against r²SCAN+rVV10": {"on_each_member's_sign": {"agree": 5, "disagree": 0}, "on_each_pair's_order": {"agree": 10, "disagree": 0}, "mean_difference": -117.0, "mean_absolute_difference_as_percent_of_the_mean_size": 63.0, "mean_absolute_difference_in_changes_between_members_as_percent_of_their_mean_size": 19.3}, "one-shot HSE06 against r²SCAN+rVV10": {"on_each_member's_sign": {"agree": 5, "disagree": 0}, "on_each_pair's_order": {"agree": 10, "disagree": 0}, "mean_difference": 8.3, "mean_absolute_difference_as_percent_of_the_mean_size": 28.9, "mean_absolute_difference_in_changes_between_members_as_percent_of_their_mean_size": 28.9}}}, {"quantity": "the film's gap, in eV", "methods_and_checks": ["Single points, in VASP unless another code is named, on r²SCAN+rVV10 structures that the learned potential PET-MAD searched, at 0 K with static nuclei. One-shot HSE06 is HSE06's energy and levels on r²SCAN+rVV10's orbitals, without self-consistency. The crystals' ionisation energies in HSE06, one-shot or self-consistent, against 9 from photoemission on oxides and GaN: 7% off on average (our mark is 10%), and 3 are too large in size; the changes between them are 71% off (mark 50%), and 24 of 27 go the right way. This missed our marks. A search with twice the effort, from another seed, found a lower form, by over 0.02 J/m², in 3 of 34 films with an ending or moved ions that keep their phase. The largest gain was 0.09 J/m², or 8% of their mean surface energy. The records give the forms so found, but a film with no such start may have missed as much. With hydrogen on the faces, the levels depend on which of several nearly tied arrangements is lowest. In 33 of our first 94 watered films with several forms, those within 0.1 eV of each other differed by over 0.5 eV in the vacuum's step, and by up to 1.9 eV, or 30% of an ionisation energy. One-shot gaps are wider than self-consistent ones by 10% in TiO2, 32% in CeO2, and within 5% of them in our other compounds that had both."], "members": [{"member": "n = 1", "r²SCAN+rVV10": 4.58, "one-shot HSE06": 5.82}, {"member": "n = 2", "r²SCAN+rVV10": 4.67, "one-shot HSE06": 5.76}, {"member": "n = 3", "r²SCAN+rVV10": 4.75, "one-shot HSE06": 5.96}, {"member": "n = 4", "note": "Some of its molecules are on no cation, and its levels depend on how those are turned, so they aren't compared."}, {"member": "n = 5", "note": "Some of its molecules are on no cation, and its levels depend on how those are turned, so they aren't compared."}], "agreement": {"margin": 0.05, "one-shot HSE06 against r²SCAN+rVV10": {"on_each_member's_sign": {"agree": 3, "disagree": 0}, "on_each_pair's_order": {"agree": 2, "disagree": 1}, "mean_difference": 1.18, "mean_absolute_difference_as_percent_of_the_mean_size": 25.3, "mean_absolute_difference_in_changes_between_members_as_percent_of_their_mean_size": 88.2}}}, {"quantity": "the crystal's ionisation energy through the film's faces, as their mean, in eV", "methods_and_checks": ["Single points, in VASP unless another code is named, on r²SCAN+rVV10 structures that the learned potential PET-MAD searched, at 0 K with static nuclei. One-shot HSE06 is HSE06's energy and levels on r²SCAN+rVV10's orbitals, without self-consistency. The crystals' ionisation energies in HSE06, one-shot or self-consistent, against 9 from photoemission on oxides and GaN: 7% off on average (our mark is 10%), and 3 are too large in size; the changes between them are 71% off (mark 50%), and 24 of 27 go the right way. This missed our marks. A search with twice the effort, from another seed, found a lower form, by over 0.02 J/m², in 3 of 34 films with an ending or moved ions that keep their phase. The largest gain was 0.09 J/m², or 8% of their mean surface energy. The records give the forms so found, but a film with no such start may have missed as much. With hydrogen on the faces, the levels depend on which of several nearly tied arrangements is lowest. In 33 of our first 94 watered films with several forms, those within 0.1 eV of each other differed by over 0.5 eV in the vacuum's step, and by up to 1.9 eV, or 30% of an ionisation energy. One-shot gaps are wider than self-consistent ones by 10% in TiO2, 32% in CeO2, and within 5% of them in our other compounds that had both."], "members": [{"member": "n = 1", "r²SCAN+rVV10": 6.92, "one-shot HSE06": 7.66}, {"member": "n = 2", "r²SCAN+rVV10": 5.74, "one-shot HSE06": 6.47}, {"member": "n = 3", "r²SCAN+rVV10": 6.13, "one-shot HSE06": 6.86}, {"member": "n = 4", "note": "Some of its molecules are on no cation, and its levels depend on how those are turned, so they aren't compared."}, {"member": "n = 5", "note": "Some of its molecules are on no cation, and its levels depend on how those are turned, so they aren't compared."}], "agreement": {"margin": 0.05, "one-shot HSE06 against r²SCAN+rVV10": {"on_each_member's_sign": {"agree": 3, "disagree": 0}, "on_each_pair's_order": {"agree": 3, "disagree": 0}, "mean_difference": 0.733, "mean_absolute_difference_as_percent_of_the_mean_size": 11.7, "mean_absolute_difference_in_changes_between_members_as_percent_of_their_mean_size": 0.8}}}, {"quantity": "the energy of the change from the bare film, against free H2O at 0 K, in eV for each (H2O taken up)", "methods_and_checks": ["Single points, in VASP unless another code is named, on r²SCAN+rVV10 structures that the learned potential PET-MAD searched, at 0 K with static nuclei. One-shot HSE06 is HSE06's energy and levels on r²SCAN+rVV10's orbitals, without self-consistency. r²SCAN+rVV10's adsorption energies of water, with no vibrations, against 10 heats measured on oxides' powders: 39% off on average (our mark is 25%), and 10 are too large in size; the changes between them are 59% off (mark 50%), and 26 of 33 go the right way. This missed our marks. r²SCAN+rVV10's adsorption energies of water and ammonia, with no vibrations, against 6 from thermal desorption off single faces of TiO2 and MgO: 24% off on average (our mark is 25%), and 5 are too large in size; the changes between them are 40% off (mark 50%), and 6 of 6 go the right way. This met our marks. r²SCAN+rVV10's surface energies with water, against 7 measured on powders: 62% off on average (our mark is 25%), and 0 are too large in size; the changes between them are 92% off (mark 50%), and 13 of 17 go the right way. This missed our marks. A search with twice the effort, from another seed, found a lower form, by over 0.02 J/m², in 3 of 34 films with an ending or moved ions that keep their phase. The largest gain was 0.09 J/m², or 8% of their mean surface energy. The records give the forms so found, but a film with no such start may have missed as much."], "members": [{"member": "n = 1", "r²SCAN+rVV10": -2.13, "r²SCAN": -1.993, "PBEsol": -1.904, "LDA": -2.27, "one-shot HSE06": -1.831}, {"member": "n = 2", "r²SCAN+rVV10": -1.88, "r²SCAN": -1.746, "PBEsol": -1.662, "LDA": -1.986, "one-shot HSE06": -1.576}, {"member": "n = 3", "r²SCAN+rVV10": -1.717, "r²SCAN": -1.566, "PBEsol": -1.5, "LDA": -1.88, "one-shot HSE06": -1.364}, {"member": "n = 4", "note": "Some of its molecules are on no cation, and its levels depend on how those are turned, so they aren't compared.", "r²SCAN+rVV10": -1.511, "r²SCAN": -1.364, "PBEsol": -1.329, "LDA": -1.698, "one-shot HSE06": -1.173}, {"member": "n = 5", "note": "Some of its molecules are on no cation, and its levels depend on how those are turned, so they aren't compared.", "r²SCAN+rVV10": -1.329, "r²SCAN": -1.192, "PBEsol": -1.169, "LDA": -1.522, "one-shot HSE06": -1.017}], "agreement": {"margin": 0.03, "all methods": {"on_each_member's_sign": {"agree": 5, "disagree": 0}, "on_each_pair's_order": {"agree": 10, "disagree": 0}}, "r²SCAN against r²SCAN+rVV10": {"on_each_member's_sign": {"agree": 5, "disagree": 0}, "on_each_pair's_order": {"agree": 10, "disagree": 0}, "mean_difference": 0.141, "mean_absolute_difference_as_percent_of_the_mean_size": 8.2, "mean_absolute_difference_in_changes_between_members_as_percent_of_their_mean_size": 2.2}, "PBEsol against r²SCAN+rVV10": {"on_each_member's_sign": {"agree": 5, "disagree": 0}, "on_each_pair's_order": {"agree": 10, "disagree": 0}, "mean_difference": 0.201, "mean_absolute_difference_as_percent_of_the_mean_size": 11.7, "mean_absolute_difference_in_changes_between_members_as_percent_of_their_mean_size": 8.5}, "LDA against r²SCAN+rVV10": {"on_each_member's_sign": {"agree": 5, "disagree": 0}, "on_each_pair's_order": {"agree": 10, "disagree": 0}, "mean_difference": -0.158, "mean_absolute_difference_as_percent_of_the_mean_size": 9.2, "mean_absolute_difference_in_changes_between_members_as_percent_of_their_mean_size": 11.2}, "one-shot HSE06 against r²SCAN+rVV10": {"on_each_member's_sign": {"agree": 5, "disagree": 0}, "on_each_pair's_order": {"agree": 10, "disagree": 0}, "mean_difference": 0.321, "mean_absolute_difference_as_percent_of_the_mean_size": 18.7, "mean_absolute_difference_in_changes_between_members_as_percent_of_their_mean_size": 7.2}}}, {"quantity": "the mean surface stress, in N/m", "methods_and_checks": ["Single points, in VASP unless another code is named, on r²SCAN+rVV10 structures that the learned potential PET-MAD searched, at 0 K with static nuclei. One-shot HSE06 is HSE06's energy and levels on r²SCAN+rVV10's orbitals, without self-consistency. It hasn't been checked against measurements. A search with twice the effort, from another seed, found a lower form, by over 0.02 J/m², in 3 of 34 films with an ending or moved ions that keep their phase. The largest gain was 0.09 J/m², or 8% of their mean surface energy. The records give the forms so found, but a film with no such start may have missed as much."], "members": [{"member": "n = 1", "r²SCAN+rVV10": -0.75}, {"member": "n = 2", "r²SCAN+rVV10": 0.21}, {"member": "n = 3", "r²SCAN+rVV10": 0.45}, {"member": "n = 4", "note": "Some of its molecules are on no cation, and its levels depend on how those are turned, so they aren't compared.", "r²SCAN+rVV10": 0.21}, {"member": "n = 5", "note": "Some of its molecules are on no cation, and its levels depend on how those are turned, so they aren't compared.", "r²SCAN+rVV10": -0.52}]}]}